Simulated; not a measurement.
{"formula": "Sc4SbTe4", "space_group": "C2/m", "property": "Mössbauer parameters", "of": {"nucleus": "121Sb"}, "method": {"name": "r²SCAN+rVV10", "program": "dft", "known_error": "In our tests its isomer shifts missed 16 measured ones by 0.5 mm/s on average, and its quadrupole couplings missed 83 measured ones of various elements, three of them Sb's, by 10% in the median."}, "notes": ["The parameters are for atoms at rest. Velocities are for the γ ray of 37.13 keV. The coupling is eQVzz, for the ground level's tabulated quadrupole moment Q of −543 mb (Stone, IAEA, INDC(NDS)-0833, 2021).", "The isomer shift is against InSb, from the density at the nucleus by a straight line that is fitted to the measured shifts of 16 sites. In our tests that line put InSb itself at +0.47 mm/s, and not at zero. How well it ranks similar crystals hasn't been tested.", "Spin–orbit coupling is left out, which can move the gradients at and beside Sb and Te. In our tests it moved some heavy elements' by next to nothing, and Bi's in Bi₂Se₃ by over half."], "caution": "Some of these results are doubtful; see the notes after them.", "values": {"sites": {"Sb": {"isomer_shift_mm_per_s": 1.5, "quadrupole_coupling_mm_per_s": -0.05, "Vzz_1e21_V_per_m2": 0.113, "asymmetry": 0.22, "Vzz_axis": "at 77° to its shortest bond (to Sc)"}}}, "structure": {"cell": {"a": 13.722, "b": 4.116, "c": 10.125, "beta": 120}, "sites": [["Sc", "4i", 0.1982, 0, 0.3042], ["Sc", "4i", 0.4022, 0, 0.0987], ["Sb", "2a", 0, 0, 0], ["Te", "4i", 0.1978, 0, 0.7967], ["Te", "4i", 0.4015, 0, 0.5982]], "relaxed_in": "r²SCAN+rVV10", "starting_structure": "a calculated one from the Alexandria database"}, "ground_state": {"method": "r²SCAN+rVV10", "program": "dft", "energy_above_hull_meV_per_atom": 6, "magnetic_order": "none"}, "notes_on_the_results": {"notes": ["At Sb, a coarser mesh of k-points changes the quadrupole coupling by 0.01 mm/s.", "By Löwdin's projections, Sb's valence shell holds 1.60 s and 4.14 p electrons, of which the p orbital along the axis of Vzz holds 1.39 electrons, and the two across it 1.38 each on average. These counts move charge from anions to cations, so they compare only between sites with like neighbours, and to about 0.03 electron. In our tests an imbalance of under 0.2 electron followed the gradient poorly. In a few test crystals an s electron was worth about −19 mm/s of shift, and a p electron +1."]}, "run_times": {"this_property": ["r²SCAN+rVV10 single point with electric field gradients, 2 runs (9 atoms): 22 s (800 k-points) and 36 s (1,701 k-points) on 16 vCPUs (AMD EPYC).", "r²SCAN+rVV10 single point (9 atoms, 400 k-points): 28 s on 16 vCPUs (AMD EPYC).", "Together these used 23 vCPU-minutes."]}}